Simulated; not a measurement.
{"formula": "VGe2", "space_group": "P6_222", "property": "dilute substitutional solute", "of": {"solute": "Sr"}, "method": {"name": "r²SCAN supercell, relaxed in a fixed cell and corrected for its strain", "program": "dft", "known_error": "In pure non-magnetic metals, plain r²SCAN missed 22 measured heats of solution by 0.13 eV on average and up to 0.5, 32 changes of volume by 0.6 Å³ and up to 3.8, with transition metals' the worst, and 18 bindings with a vacancy by 0.07 eV and up to 0.2, and all three heats at saturation were 0.3 to 0.7 eV too high; no compound was checked; no magnet was checked in this functional."}, "notes": ["One atom of Sr took the place of one of V or Ge in a ferromagnetic supercell of 72 atoms that repeats every 9.6 Å, and the atoms were relaxed in the fixed cell. Each of two unlike sites was calculated."], "caution": "The crystal's structure or ground state is in some doubt; see the notes after the results.", "values": {"heat_of_solution_from_its_element_eV": null, "heat_of_solution_at_saturation_eV": null, "change_of_volume_Å3_per_solute_atom": null}, "structure": {"cell": {"a": 4.775, "c": 6.582}, "sites": [["V", "3c", 0.5, 0, 0], ["Ge", "6i", 0.1662, 0.3324, 0]], "relaxed_in": "r²SCAN", "starting_structure": "a calculated one from the Materials Project"}, "ground_state": {"method": "r²SCAN", "program": "dft", "energy_above_hull_meV_per_atom": 95, "magnetic_order": "ferromagnetic"}, "notes_on_the_results": {"notes": ["With the Sr on V, a check fails. It changes the moments of atoms over 5.4 Å away by up to 0.5 μB, so the supercell has left the crystal's magnetic state. With the Sr on Ge, a check fails. It changes the moments of atoms over 5.4 Å away by up to 0.4 μB, so the supercell has left the crystal's magnetic state. So the numbers below are only as calculated, and none counts as a value.", "Its heat of solution on V is 2.77 eV, counted from fcc Sr (space group Fm-3m, ferromagnetic in r²SCAN, unlike the real metal; the moments lower that metal by about 8 meV per Sr atom). By these energies the host lies above a mixture of other phases, and so can't grow in equilibrium. The conditions that those would set stand in for its growth, with a chemical potential, counted from the element at 0 K, of −0.67 eV for V. The heat would be 3.11 eV on Ge. At saturation the heat on V is 4.49 eV, with chemical potentials, counted from the elements at 0 K, of −1.72 eV for Sr and −0.67 eV for V, in equilibrium with elemental Ge, solid V₅Ge₃ from the Materials Project and solid SrGe₂ from the Materials Project. The higher the heat at saturation, the less dissolves. The host lies 95 meV per atom above its competing phases of other formulas, and is taken as level with them for the chemical potentials, which is a convention: setting them by the host and some of those phases could move a heat by many times that much.", "With the Sr on V, relaxing moves the nearest atoms: 10 Ge by 0.15 Å outwards on average. The Sr stays on the site, and as nearest neighbours has 10 Ge at 2.77 to 2.90 Å and 4 V at 3.27 Å. By the cell's stress and the host's bulk modulus, each atom of Sr would swell the crystal by 25.7 Å³, or 178% of a mean atom's volume. For the fixed cell's strain, 0.19 eV has been taken off its energy there. For a large misfit, larger cells changed the heats by up to 0.2 eV in our three tests, and may change them by more. The Sr has next to no moment. It changes the crystal's net moment by −3.13 μB.", "No site between the atoms was calculated. Each cell was relaxed again after the Sr had been pushed 0.3 Å off its place, so that no symmetry could hold it. That gained no more than 0.02 eV. A lower form may still have been missed. Zero-point motion and the entropy of vibrations are left out.", "The remaining notes are on the crystal's structure and ground state.", "Learned potentials relaxed some other structures of this formula and put them higher, and DFT didn't calculate them, so one may still be lower.", "DFT often gives a metal weak moments that the real one lacks, so this one's may not be real."]}, "run_times": {"this_property": ["Choice of a supercell: 3 s on 16 vCPUs (AMD EPYC).", "r²SCAN single point (9 atoms, 1,440 k-points, spin-polarised): 17 s on 16 vCPUs (AMD EPYC).", "r²SCAN single point, 2 runs (9 atoms, 1,440 k-points, spin-polarised): 36 to 78 s each on 4 vCPUs (Intel Xeon).", "r²SCAN single point, 2 runs (72 atoms, 180 k-points, spin-polarised): 15 to 21 min each on 16 vCPUs (AMD EPYC).", "r²SCAN relaxation in a fixed cell, 6 runs (72 atoms, 18 k-points, spin-polarised): from 2.9 min (4 steps) to 6.3 min (5 steps) on 16 vCPUs (AMD EPYC), summing to 28 min.", "Together these used 17 vCPU-hours.", "Its runs, timed or not, include those on the perfect crystal, but not any shared ones behind its elements' energies and its competing phases."]}}